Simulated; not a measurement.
{"formula": "Tl3F4", "space_group": "R-3m", "property": "relaxed structure and formation energy", "method": {"name": "r²SCAN", "program": "our DFT code", "known_error": "On oxides and halides in our tests, it missed measured formation enthalpies by 0.07 eV per atom and volumes by 1% on average. Its competing phases and elements may have used any of our builds. Put on one zero, their energies agreed within 0.13 meV per atom in nine of ten, but about one magnetic run in fifty ended in another state."}, "notes": ["A learned potential took the relaxation's first steps, and DFT finished it. No distortion of lower symmetry was looked for, except any that an order of spins or orbitals brings, so the crystal may be unstable against one.", "The values with spin–orbit coupling rest on a further run, with no atom moved. All the others leave it out. In our tests on six compounds, our DFT code and VASP differed by 0.01 eV per atom on average in the coupling's effect on the formation energy.", "The hull is built from a list of measured and predicted phases of these elements, in the same method. Most of those were relaxed by a learned potential and then loosely by DFT, which in a few left the potential's cell as it was.", "Without spin–orbit coupling, which lowers free atoms of Tl, Pb, Bi and Po, the cohesive energy is too high.", "A label such as Tl1 counts that element's sites, in the structure's order.", "The formation energy is relative to hcp Tl and F₂ molecules.", "Our list of phases has no other structure of this formula, so none was compared.", "The gap of a halide in r²SCAN is typically 25 to 35% too narrow, by our tests."], "values": {"formation_energy_eV_per_atom": -1.896, "energy_above_hull_meV_per_atom": 57, "cohesive_energy_eV_per_atom": 3.29, "band_gap_eV": 3.03, "gap_is_direct": false, "least_direct_gap_eV": 3.08, "density_g_per_cm3": 6.99, "volume_Å3_per_atom": 23.37, "magnetic_order": "none", "formation_energy_with_spin_orbit_eV_per_atom": -1.82, "band_gap_with_spin_orbit_eV": 3.01, "least_direct_gap_with_spin_orbit_eV": 3.05, "dimensions_of_bonding": 3, "is_polar": false, "nearest_neighbours_Å": {"Tl–F": 2.19}, "neighbours": {"Tl1": "6 F at 2.19 Å [TlF₆ octahedron]", "Tl2": "4 F (1 at 2.38 and 3 at 2.74 Å) [TlF₄, with angles of 100 and 117°]", "Tl3": "6 F (2 at 2.72 and 4 at 2.78 Å) [TlF₆ octahedron, angles 67 to 113°]", "F1": "4 Tl (1 at 2.38 and 3 at 2.72 Å)", "F2": "4 Tl (1 at 2.19, 1 at 2.74 and 2 at 2.78 Å)"}, "shortest_distances_of_other_pairs_Å": {"Tl–Tl": 3.86}, "lowest_mixture_of_other_formulas": [{"formula": "Tl3F5", "space_group": "Pnma", "share_of_atoms": 0.571, "formation_energy_eV_per_atom": -2.007, "structure_is_from": "Alexandria"}, {"formula": "TlF", "space_group": "Pbcm", "share_of_atoms": 0.429, "formation_energy_eV_per_atom": -1.882, "structure_is_from": "the Materials Project"}], "energy_above_that_mixture_meV_per_atom": 57}, "structure": {"cell": {"a": 7.746, "c": 18.89}, "sites": [["Tl", "3a", 0, 0, 0], ["Tl", "6c", 0, 0, 0.3747], ["Tl", "9d", 0.5, 0, 0.5], ["F", "6c", 0, 0, 0.2487], ["F", "18h", 0.1326, 0.8674, 0.0672]], "relaxed_in": "r²SCAN", "before_relaxation": {"source": "a calculated one from the Alexandria database", "space_group": "R-3m", "cell": {"a": 7.896, "c": 19.249}, "sites": [["Tl", "3a", 0, 0, 0], ["Tl", "6c", 0, 0, 0.3714], ["Tl", "9d", 0.5, 0, 0.5], ["F", "6c", 0, 0, 0.2458], ["F", "18h", 0.1321, 0.8679, 0.0675]]}}, "notes_on_the_results": {"notes": ["Through their 6 F, Tl1 and Tl3 each share edges with 6 Tl, and corners with 6 Tl (Tl–F–Tl 111 to 134°). Through its 4 F, Tl2 shares corners with 12 Tl (Tl–F–Tl 111 to 134°).", "The relaxed crystal is itself among the listed phases, one from Alexandria.", "No moments survive from a start with parallel spins.", "The band gap is indirect, from Γ to the zone-boundary point k = (0, 0.5, 1). The least direct gap lies at a point near k = (0.25, 0.39, 0.79). Here k is in the reciprocal axes of the conventional cell."]}, "run_times": {"relaxation_and_ground_state": ["The learned potential PET-MAD, first guess at the structure, which DFT may not use (14 atoms): 14 s on 4 vCPUs (AMD EPYC).", "Our DFT code, r²SCAN single point, 2 runs (14 atoms, 3×3×3 k-mesh): 12 s and 13 s (spin-polarised) on 4 vCPUs (Intel Xeon).", "Our DFT code, r²SCAN relaxation (14 atoms, 3×3×3 k-mesh, 8 steps): 20 s on 4 vCPUs (Intel Xeon).", "Our DFT code, r²SCAN relaxation (14 atoms, 5×5×5 k-mesh, 2 steps): 4 s on 16 vCPUs (Intel Xeon).", "Our DFT code, r²SCAN single point with band energies, 4 runs (14 atoms, 3×3×3 k-mesh): from 12 s (bands at 23 k-points) to 21 s (bands at 40 k-points) on 4 vCPUs (Intel Xeon), summing to 60 s.", "Our DFT code, r²SCAN+SOC single point with band energies (14 atoms, 3×3×3 k-mesh, bands at 11 k-points): 8 s on 16 vCPUs (Intel Xeon).", "Together these used 11 vCPU-minutes."]}}